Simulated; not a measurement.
{"material": "amorphous B₅₇Ge₄₃ oxide", "family": "silicate glasses and oxynitrides", "design": {"base": "B", "second": "Ge", "second_percent": 43, "third": null, "third_percent": 0, "fourth": null, "fourth_percent": 0, "nitrogen": 0}, "nominal_atomic_percent": {"B": 20.99, "Ge": 15.84, "O": 63.17}, "method": "One cell of this glass, which learned potentials quenched from the melt and DFT then relaxed. One cell's values scatter about the glass's. Springs kept the hot anions from pairing. So fast a quench leaves more disorder than a real glass has, and the composition may really crystallise or unmix. VASP then calculated the cells in r²SCAN+rVV10 at one k-point, without spin. A cell counts as relaxed if no force is over 0.15 eV/Å. A learned potential proposes how the ions follow a strain or a field, and directions in which it slides are pinned. That can leave one cell's modulus a fifth too high. The moduli are Voigt's averages, an upper bound. Neighbours are counted within 1.32 times the cation's usual distance to its three nearest anions, and their means are over the cations. The mean bond length averages each kind of bond's median. The formation energy is from the elements' crystals and molecules, whose runs had their own cutoff and k-meshes, with no correction. The electrons' responses are plain r²SCAN's. The spectrum is of independent electrons on a finer mesh, with the empty bands raised by HSE06's shift. Tauc's line is fitted where α is 30,000 to 200,000 per cm, and no gap is given where it ends well below the cells' lowest transitions. The index is at 633 nm, from ε∞ in a finite field, with that spectrum's dispersion.", "check_against_measurements": {"summary": "Against measurements on dense films and bulk glasses of oxides and oxynitrides, this method's mean error, and its root-mean-square error in a change, were: density 1% low and 5% (45 cases); Young's modulus 18% low and 21% (29 cases); index 1% high and 3% (34 cases); dielectric constant κ 3% low and 37% (76 cases); Tauc gap 13% low and 23% (31 cases, and 1 with no value). Over amorphous materials of all sorts, they were 1% high and 2% for 50 bond lengths, and 1% high and 13% for 53 coordination numbers. No formation energy or thermal conductivity was compared.", "properties": {"density": {"bar": "met", "least_change_taken_as_resolved": "12%"}, "Young's modulus": {"bar": "missed, with an error in a change of 21% (23% among films), against a bar of 11% and 64% for predicting no change", "least_change_taken_as_resolved": "26%"}, "refractive index": {"bar": "missed, with an error in a change of 4.1% among films, against a bar of 3.5% and 19% for predicting no change", "least_change_taken_as_resolved": "7%"}, "dielectric constant κ": {"bar": "missed, with an error in a change of 37% (45% among films), against a bar of 15% and 90% for predicting no change", "least_change_taken_as_resolved": "57%"}, "Tauc gap": {"bar": "missed, with an error in a change of 23%, against a bar of 9% and 39% for predicting no change", "least_change_taken_as_resolved": "26%"}, "mean bond length": {"bar": "missed, with an error in a change of 2.7% among films, against a bar of 2% and 22% for predicting no change", "least_change_taken_as_resolved": "4%"}, "mean coordination number": {"bar": "missed, with an error in a change of 13% (15% among films), against a bar of 10% and 69% for predicting no change", "least_change_taken_as_resolved": "17%"}}}, "atoms_in_the_cell": {"B": 20, "Ge": 16, "O": 62}, "density_g_per_cm3": 2.962, "youngs_modulus_gpa": 34.748, "mean_coordination": 3.528, "mean_bond_length_angstrom": 1.563, "formation_energy_ev_per_atom": -2.112, "static_dielectric_constant": 4.961, "refractive_index": 1.57, "tauc_gap_ev": 5.574, "bulk_modulus_gpa": 23.122, "shear_modulus_gpa": 13.904, "electronic_dielectric_constant": 2.427, "hse06_gap_between_levels_at_gamma_ev": 5.106, "failures": [], "structure_from_the_learned_potential": {"cubic_cell_side_angstrom": 11.041, "positions_angstrom": {"B": [[3.452, 1.527, 6.378], [1.351, 0.567, 1.383], [10.974, 0.73, 5.519], [8.012, 1.861, 3.293], [7.436, 3.816, 0.464], [7.52, 3.934, 8.877], [6.491, 7.682, 3.515], [9.401, 10.071, 9.668], [8.69, 4.264, 2.593], [4.253, 7.212, 5.774], [2.072, 2.916, 4.754], [10.519, 5.378, 3.889], [1.739, 4.19, 10.723], [4.648, 10.485, 0.231], [6.892, 10.305, 9.81], [6.776, 7.38, 5.911], [6.475, 10.511, 7.396], [7.377, 1.439, 8.403], [8.611, 7.253, 10.792], [0.076, 2.418, 7.351]], "Ge": [[6.183, 8.367, 1.024], [2.19, 5.968, 8.651], [4.188, 9.957, 5.922], [3.728, 0.042, 2.869], [5.731, 1.942, 10.573], [4.486, 5.512, 3.709], [5.334, 2.328, 4.378], [3.563, 3.31, 8.751], [4.335, 7.893, 9.904], [0.675, 4.857, 6.325], [1.764, 4.471, 2.521], [0.264, 10.884, 7.981], [1.958, 9.89, 10.399], [10.673, 8.823, 0.807], [10.078, 0.166, 2.677], [7.21, 6.683, 8.447]], "O": [[10.844, 2.0, 6.065], [2.569, 1.757, 5.22], [4.017, 9.997, 4.183], [1.373, 8.691, 0.53], [0.681, 5.62, 3.274], [7.173, 7.795, 4.681], [8.158, 9.836, 10.148], [3.377, 5.149, 2.406], [4.337, 10.096, 1.538], [6.048, 9.936, 11.011], [7.705, 4.149, 10.218], [3.56, 6.439, 4.888], [1.33, 5.288, 10.009], [0.034, 0.94, 1.47], [7.792, 2.709, 8.297], [6.647, 8.737, 2.64], [5.717, 6.625, 3.106], [6.978, 1.799, 4.158], [2.789, 7.496, 9.264], [3.354, 0.121, 6.797], [3.587, 4.995, 8.248], [3.787, 9.657, 10.238], [4.836, 1.847, 5.962], [6.992, 0.907, 9.708], [10.158, 9.469, 2.341], [9.818, 7.38, 0.395], [4.502, 1.6, 2.995], [0.137, 3.76, 7.595], [10.441, 10.004, 10.551], [0.257, 1.551, 8.391], [8.023, 4.548, 1.43], [5.927, 10.016, 6.264], [9.386, 5.293, 3.133], [7.647, 7.459, 6.951], [10.417, 5.292, 5.25], [6.26, 9.92, 8.616], [8.739, 3.015, 3.119], [5.323, 4.078, 4.211], [5.626, 7.242, 8.965], [4.534, 0.817, 10.988], [8.616, 6.968, 9.456], [8.424, 0.706, 2.656], [7.422, 7.346, 0.4], [6.556, 2.799, 0.801], [1.202, 6.254, 7.25], [9.651, 10.382, 8.38], [1.474, 9.901, 8.738], [0.341, 10.698, 6.26], [3.681, 8.324, 6.326], [2.024, 0.256, 2.527], [1.886, 0.41, 0.12], [2.984, 2.289, 7.532], [2.617, 3.257, 10.238], [2.006, 4.077, 5.512], [1.227, 4.027, 0.937], [7.188, 4.966, 8.067], [4.725, 7.529, 0.53], [5.214, 2.997, 9.304], [1.72, 2.976, 3.424], [5.536, 6.829, 6.092], [7.248, 0.621, 7.348], [10.643, 0.57, 4.237]]}}, "structure_relaxed_by_dft": {"cubic_cell_side_angstrom": 10.994, "positions_angstrom": {"B": [[3.426, 1.522, 6.365], [1.337, 0.567, 1.339], [10.923, 0.789, 5.477], [7.975, 1.846, 3.26], [7.384, 3.823, 0.456], [7.521, 3.911, 8.816], [6.49, 7.659, 3.501], [9.386, 9.996, 9.643], [8.613, 4.274, 2.58], [4.235, 7.166, 5.785], [2.04, 2.898, 4.734], [10.421, 5.377, 3.901], [1.716, 4.197, 10.684], [4.619, 10.438, 0.217], [6.89, 10.253, 9.774], [6.788, 7.362, 5.891], [6.479, 10.43, 7.34], [7.366, 1.422, 8.336], [8.579, 7.2, 10.792], [0.099, 2.431, 7.364]], "Ge": [[6.138, 8.334, 1.031], [2.156, 5.97, 8.606], [4.153, 9.89, 5.905], [3.695, 0.02, 2.857], [5.701, 1.936, 10.514], [4.46, 5.493, 3.696], [5.32, 2.308, 4.376], [3.539, 3.313, 8.704], [4.333, 7.853, 9.852], [0.669, 4.849, 6.307], [1.713, 4.467, 2.521], [0.257, 10.826, 7.92], [1.941, 9.809, 10.321], [10.669, 8.728, 0.841], [10.04, 0.179, 2.655], [7.219, 6.654, 8.42]], "O": [[10.834, 2.05, 6.06], [2.554, 1.738, 5.192], [3.964, 9.905, 4.165], [1.415, 8.602, 0.531], [0.627, 5.617, 3.265], [7.196, 7.749, 4.654], [8.152, 9.809, 10.165], [3.331, 5.142, 2.401], [4.315, 10.029, 1.524], [6.021, 9.89, 10.955], [7.673, 4.125, 10.159], [3.539, 6.384, 4.905], [1.305, 5.304, 9.979], [0.016, 0.943, 1.417], [7.803, 2.686, 8.237], [6.636, 8.726, 2.634], [5.68, 6.622, 3.088], [6.964, 1.786, 4.159], [2.776, 7.487, 9.217], [3.341, 0.113, 6.79], [3.556, 4.996, 8.183], [3.782, 9.616, 10.166], [4.813, 1.867, 5.973], [6.959, 0.896, 9.645], [10.173, 9.429, 2.362], [9.772, 7.297, 0.485], [4.493, 1.569, 2.992], [0.184, 3.773, 7.623], [10.45, 9.871, 10.495], [0.238, 1.532, 8.385], [7.948, 4.577, 1.421], [5.902, 9.936, 6.219], [9.274, 5.3, 3.167], [7.657, 7.452, 6.934], [10.333, 5.268, 5.264], [6.305, 9.829, 8.565], [8.688, 3.002, 3.051], [5.308, 4.058, 4.173], [5.612, 7.173, 8.919], [4.497, 0.819, 10.938], [8.615, 6.947, 9.444], [8.374, 0.684, 2.611], [7.37, 7.295, 0.411], [6.506, 2.802, 0.797], [1.189, 6.274, 7.193], [9.606, 10.318, 8.349], [1.486, 9.833, 8.645], [0.307, 10.674, 6.189], [3.647, 8.267, 6.35], [1.999, 0.264, 2.497], [1.878, 0.382, 0.082], [2.922, 2.27, 7.517], [2.62, 3.278, 10.208], [1.998, 4.071, 5.482], [1.184, 4.014, 0.938], [7.193, 4.946, 8.006], [4.694, 7.466, 0.53], [5.202, 2.989, 9.231], [1.666, 2.963, 3.407], [5.538, 6.823, 6.065], [7.235, 0.602, 7.282], [10.576, 0.705, 4.191]]}}, "run_times": ["melt and quench on the learned potential PET-MAD-S 1.6 (with VASP's single points, to correct its pressure), 6 runs (98 to 103 atoms): 5,451 to 23,167 s each on 4 vCPUs (AMD EPYC).", "r²SCAN+rVV10 relaxation in VASP, 6 runs (98 to 103 atoms): 316 to 10,839 s each on 16 vCPUs (AMD EPYC, Intel Xeon).", "r²SCAN response to a field in VASP, 4 runs (98 to 103 atoms): 1,157 to 2,256 s each on 16 vCPUs (AMD EPYC, Intel Xeon).", "r²SCAN+rVV10 force constants in VASP, 4 runs (98 to 103 atoms): 1,189 to 1,514 s each on 16 vCPUs (AMD EPYC, Intel Xeon).", "r²SCAN+rVV10 elastic constants in VASP, 6 runs (98 to 103 atoms): 1,864 to 4,694 s each on 16 vCPUs (AMD EPYC, Intel Xeon).", "HSE06 levels in VASP, 4 runs (98 to 103 atoms): 196 to 295 s each on 16 vCPUs (AMD EPYC).", "r²SCAN optical spectrum in VASP, 4 runs (98 to 103 atoms): 435 to 1,428 s each on 16 vCPUs (AMD EPYC, Intel Xeon).", "r²SCAN response to a field in VASP (again, by damped steps, as the Born charges had missed their sum rule), 2 runs (98 to 103 atoms): 1,356 to 3,359 s each on 16 vCPUs (AMD EPYC)."]}